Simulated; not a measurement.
{"formula": "Ti5PdZn4", "space_group": "Pmmm", "property": "relaxed structure and formation energy", "method": {"name": "r²SCAN", "program": "dft", "known_error": "On alloys and other crystals with few anions or none in our tests, it missed measured formation enthalpies by 0.05 eV per atom and volumes by 1.5% on average. Its competing phases and elements may have used any of our builds. Put on one zero, their energies agreed within 0.13 meV per atom in nine of ten, but about one magnetic run in fifty ended in another state."}, "notes": ["A learned potential took the relaxation's first steps, and DFT finished it. No distortion of lower symmetry was looked for, except any that an order of spins or orbitals brings, so the crystal may be unstable against one.", "The hull is built from a list of measured and predicted phases of these elements, in the same method. Most of those were relaxed by a learned potential and then loosely by DFT, which in a few left the potential's cell as it was.", "In our tests the cohesive energies of 22 transition metals missed by 0.4 eV per atom on average, and a compound carries its elements' errors in proportion.", "The states at the Fermi level are averaged over about 0.1 eV.", "A label such as Ti1 counts that element's sites, in the structure's order.", "The formation energy is relative to ω-Ti (lower in r²SCAN than its usual form), fcc Pd (ferromagnetic in r²SCAN, unlike the real metal; the moments lower that metal by about 10 meV per Pd atom) and hcp Zn.", "Our list of phases has no other structure of this formula, so none was compared.", "r²SCAN can give a metal moments that are too large, or that the real one lacks, and can choose the wrong order."], "caution": "Some of these results are doubtful; see the notes after them.", "values": {"formation_energy_eV_per_atom": -0.315, "energy_above_hull_meV_per_atom": 16, "cohesive_energy_eV_per_atom": 3.66, "band_gap_eV": 0.0, "states_at_fermi_level_per_eV_per_atom": 0.57, "unenhanced_sommerfeld_coefficient_mJ_per_K2_per_mol_of_atoms": 1.34, "density_g_per_cm3": 6.56, "volume_Å3_per_atom": 15.38, "magnetic_order": "antiferromagnetic", "kind_of_order_is_decided_in_this_method": false, "net_moment_μB_per_formula_unit": 0.0, "dimensions_of_bonding": 3, "is_polar": false, "nearest_neighbours_Å": {"Ti–Zn": 2.78, "Ti–Pd": 2.79}, "neighbours": {"Ti1": "8 Zn at 2.78 Å and 4 Ti (2 at 2.81 and 2 at 2.82 Å) [cuboctahedron]", "Ti2": "8 Zn (4 at 2.78 and 4 at 2.79 Å) and 4 Ti (1 at 2.80, 2 at 2.81 and 1 at 2.82 Å) [cuboctahedron]", "Ti3": "4 Zn at 2.78 Å, 4 Pd at 2.79 Å and 4 Ti (1 at 2.80, 2 at 2.81 and 1 at 2.84 Å) [cuboctahedron]", "Pd": "8 Ti at 2.79 Å, 2 Pd at 2.81 Å and 2 Zn at 2.82 Å [cuboctahedron]", "Zn1": "8 Ti (4 at 2.78 and 4 at 2.79 Å) and 4 Zn (1 at 2.80, 2 at 2.81 and 1 at 2.82 Å) [cuboctahedron]", "Zn2": "8 Ti at 2.78 Å, 3 Zn (2 at 2.81 and 1 at 2.82 Å) and 1 Pd at 2.82 Å [cuboctahedron]"}, "lowest_mixture_of_other_formulas": [{"formula": "TiZn", "space_group": "P4/mmm", "share_of_atoms": 0.7, "formation_energy_eV_per_atom": -0.263, "structure_is_by_analogy": true}, {"formula": "Ti2Pd", "space_group": "I4/mmm", "share_of_atoms": 0.15, "formation_energy_eV_per_atom": -0.453, "structure_is_from": "the Materials Project"}, {"formula": "TiPdZn", "space_group": "P6_3/mmc", "share_of_atoms": 0.15, "formation_energy_eV_per_atom": -0.524, "structure_is_by_analogy": true}], "energy_above_that_mixture_meV_per_atom": 16}, "structure": {"cell": {"a": 2.811, "b": 3.889, "c": 14.074}, "sites": [["Ti", "1a", 0, 0, 0], ["Ti", "2q", 0, 0, 0.2005], ["Ti", "2q", 0, 0, 0.3992], ["Pd", "1h", 0.5, 0.5, 0.5], ["Zn", "2t", 0.5, 0.5, 0.0996], ["Zn", "2t", 0.5, 0.5, 0.2999]], "relaxed_in": "r²SCAN", "before_relaxation": {"source": "a calculated one from the Alexandria database", "space_group": "P4/mmm", "cell": {"a": 3.153, "c": 15.71}, "sites": [["Ti", "1a", 0, 0, 0], ["Ti", "2g", 0, 0, 0.1989], ["Ti", "2g", 0, 0, 0.398], ["Pd", "1d", 0.5, 0.5, 0.5], ["Zn", "2h", 0.5, 0.5, 0.0995], ["Zn", "2h", 0.5, 0.5, 0.2978]]}}, "notes_on_the_results": {"notes": ["The crystal's relaxation began in space group P4/mmm with 10 atoms in the primitive cell, and didn't keep that symmetry.", "The magnetic order is undecided, since the lowest states are too close to rank with confidence.", "Against the structure on which the magnetic orders were first compared, the lowest one's relaxation strains the crystal by up to 18.8%."]}, "run_times": {"relaxation_and_ground_state": ["The learned potential PET-MAD, first guess at the structure, which DFT may not use (10 atoms): 18 s on 4 vCPUs (AMD EPYC).", "r²SCAN single point, 18 runs: from 18 s to 1.9 min (both of those: 10 atoms, 256 k-points, spin-polarised, light settings) on 4 vCPUs (Intel Xeon), summing to 13 min.", "r²SCAN single point, 20 runs (spin-polarised): from 15 s (20 atoms, 128 k-points, light settings) to 57 s (20 atoms, 288 k-points) on 16 vCPUs (Intel Xeon), summing to 11 min.", "r²SCAN relaxation, 9 runs (spin-polarised): from 18 s (10 atoms, 288 k-points, 4 steps) to 3.4 min (20 atoms, 120 k-points, 14 steps) on 16 vCPUs (Intel Xeon), summing to 8.3 min.", "r²SCAN single point, 9 runs (20 atoms, 128 k-points, spin-polarised, light settings): 27 s to 13 min each on 16 vCPUs (Intel Xeon), summing to 24 min.", "r²SCAN single point, 2 runs (10 atoms, spin-polarised): 49 s (50 k-points) and 58 s (256 k-points, light settings) on 4 vCPUs (Intel Xeon).", "r²SCAN single point with band energies (20 atoms, 288 k-points, bands at 148 k-points, spin-polarised): 1.7 min on 16 vCPUs (Intel Xeon).", "Together these used 13 vCPU-hours."]}}